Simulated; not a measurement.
{"formula": "Sr2Mg3Zn4Al", "space_group": "P-4m2", "property": "plasma frequency and Fermi velocity", "method": {"name": "r²SCAN", "program": "The DFT code and BoltzTraP2 26.3.1", "known_error": "In our tests on 28 metals, its plasma frequencies missed the measured ones by 13% in the median and were mostly too high, most of all in the magnets Fe and FeSn, at 1.7 and 2.6 times the measured."}, "notes": ["BoltzTraP2 interpolated the bands from 1440 irreducible k-points. The sums over the Fermi surface are at 300 K, without spin–orbit coupling. The plasma frequency is Drude's, unscreened. All electrons are taken to have one mean free path λ, which isn't calculated. Correlations that make electrons heavier are left out."], "structure": {"cell": {"a": 4.553, "c": 11.196}, "sites": [["Sr", "2g", 0, 0.5, 0.2482], ["Mg", "1a", 0, 0, 0], ["Mg", "2g", 0, 0.5, 0.6292], ["Zn", "1c", 0.5, 0.5, 0.5], ["Zn", "1d", 0, 0, 0.5], ["Zn", "2g", 0, 0.5, 0.8728], ["Al", "1b", 0.5, 0.5, 0]], "relaxed_in": "r²SCAN", "starting_structure": "a calculated one from the Alexandria database"}, "values": {"plasma_frequency_eV": 4.83, "rms_fermi_velocity_1e5_m_per_s": 6.2, "resistivity_times_mean_free_path_1e-16_ohm_m2": 14.2, "lowest_plasma_frequency_eV": 3.38, "highest_plasma_frequency_eV": 5.41, "resistivity_times_mean_free_path_along_best_axis_1e-16_ohm_m2": 11.4, "resistivity_times_mean_free_path_along_worst_axis_1e-16_ohm_m2": 27.6}, "ground_state": {"method": "r²SCAN", "program": "dft", "energy_above_hull_meV_per_atom": 73, "magnetic_order": "none"}, "notes_on_the_results": {"notes": ["The plasma frequency is 5.41 eV in the ab plane and 3.38 along c, with a root mean square of 4.83. On their own k-mesh, these sums have 0.54 states per eV and atom at the Fermi level.", "The resistivity times λ is 11.4 × 10⁻¹⁶ Ω m² in the ab plane and 27.6 along c, with a harmonic mean of 14.2."]}, "run_times": {"this_property": ["r²SCAN single point with band energies (10 atoms, 196 k-points, bands at 40 k-points): 28 s on 4 vCPUs (AMD EPYC).", "r²SCAN single point with band energies, 8 runs (10 atoms, 196 k-points): from 9 s (bands at 98 k-points) to 44 s (bands at 1,440 k-points) on 16 vCPUs (AMD EPYC), summing to 2.7 min.", "BoltzTraP2, band interpolation and Boltzmann transport, 5 runs (10 atoms, 7 bands): from 3 s (40 irreducible k-points) to 20 s (1,440 irreducible k-points) on 4 vCPUs (AMD EPYC), summing to 47 s.", "Together these used 48 vCPU-minutes."]}}